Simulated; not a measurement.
{"material": "CuZn(110) on Al-ended Ti₂AlN(0001) (211 MAX structure)", "family": "metal films on conducting carbides and nitrides", "design": {"metal": "CuZn(110)", "substrate": "Ti2AlN(0001):Al"}, "interface": "CuZn(110) on Al-ended Ti₂AlN(0001) (211 MAX structure)", "metal_structure": "caesium chloride", "model": "A clean film on a clean face, at 0 K. It is strained to a common cell with at least six of its atoms to a layer, and never to a smaller one or a multiple of that, even where the two lattices match, so it usually meets the face at many different sites. The work of adhesion is the work to part them, or twice the metal's surface energy if that is less. The contact angle follows from it by the Young–Dupré equation.", "method": "r²SCAN+rVV10 with PAW at 450 eV, in the DFT code. The learned potential PET-MAD searched for the face's reconstruction and the film's placing, and DFT relaxed the lowest that it found, with the ceramic's lower half held and the film's outer layers rigid. There is no dipole correction. Each material's crystal and surface energy, and an insulator's band edges, were calculated once beforehand, and aren't among this design's timed runs.", "check_against_measurements": {"summary": "The work of adhesion was compared with published wetting, mostly read at second hand (Samsonov 1980, Xiao 1996, Nicholas 1998, Frage 2002, and others). Nearly all is of liquid drops, whose works were divided by 0.78, the median ratio of the liquids' measured tensions to the calculated surface energies. Only six pairs on these crystals were scored, too few for a verdict. Changes between Ag, Cu, Co and Ni on TiN were 0.89 J/m² off, against 1.68 for predicting none. The one change of substrate was 2.7 J/m² off, against a single doubtful angle for Co on ZrN, so the least change is supported only for a change of metal. On TiN and TiC, Ag, Cu, Co and Sn came out 0.5 to 1.2 J/m² too high. Pairs that reacted in the laboratory or were disputed were left out, though some are allowed here, such as Co on TiC. The angle was not scored, and the height is unchecked. Those six are all on the rock salt structure. Two that were found later, Cu on Mo₂C and Ag on Ti₂SnC, were missed by 0.1 and 0.2 J/m². The second was calculated to wet fully, so its value is just twice silver's surface energy. The other structures are unchecked, as are films of Sb, Bi and compounds.", "properties": {"work of adhesion": {"bar": "missed, with an error in a change of 1.30 J/m² where at most 0.45 was allowed, on 4 independent changes where 8 were needed", "least_change_taken_as_resolved": "1.5 J/m²"}}}, "known_limit": "The work to part is the strained film's, while the metal's surface energy is the unstrained one. The contact angle, the cap on the work of adhesion and any interface energy therefore mix the two, and may be biased where the strain changes the film's area by over 5%, as it does in this cell. The size of that bias wasn't calculated.", "warnings": ["This face's ending names its highest atoms, or an ionic crystal's highest cation, which needn't make up its whole outer plane.", "The film is perfectly ordered, and none of its elements is let gather at a face. Its contact angle is only formal."], "work_of_adhesion_J_per_m2": 2.69, "work_to_part_J_per_m2": 2.69, "work_to_part_before_sides_relax_J_per_m2": 2.87, "work_to_part_by_PET_MAD_J_per_m2": 2.32, "given_back_as_sides_relax_J_per_m2": {"film": 0.15, "ceramic": 0.03}, "contact_angle_degrees": 48, "metal_surface_energy_J_per_m2": 1.61, "ceramic_surface_energy_mean_of_both_faces_J_per_m2": 2.55, "first_layer_above_highest_ceramic_atom_angstrom": 2.08, "first_layer_to_nearest_ceramic_atom": {"Cu–Al": {"least_angstrom": 2.44, "mean_angstrom": 2.49, "film_atoms": 6, "film_atoms_near_the_least": 6, "near_means_within_angstrom": 0.35}, "Cu–Ti": {"least_angstrom": 4.24, "mean_angstrom": 4.43, "film_atoms": 6, "film_atoms_near_the_least": 5, "near_means_within_angstrom": 0.35}, "Cu–N": {"least_angstrom": 5.44, "mean_angstrom": 5.61, "film_atoms": 6, "film_atoms_near_the_least": 6, "near_means_within_angstrom": 0.35}, "Zn–Al": {"least_angstrom": 2.52, "mean_angstrom": 2.59, "film_atoms": 6, "film_atoms_near_the_least": 6, "near_means_within_angstrom": 0.35}, "Zn–Ti": {"least_angstrom": 4.39, "mean_angstrom": 4.54, "film_atoms": 6, "film_atoms_near_the_least": 6, "near_means_within_angstrom": 0.35}, "Zn–N": {"least_angstrom": 5.57, "mean_angstrom": 5.72, "film_atoms": 6, "film_atoms_near_the_least": 6, "near_means_within_angstrom": 0.35}}, "in_the_top_angstrom_of_a_cell_of_the_bare_face": "1 Al", "area_angstrom2": 76.4, "film_principal_strains": [0.0433, 0.0223], "angle_as_laid_between_film_shortest_in_plane_bond_and_face_shortest_repeat_degrees": 19.1, "k_mesh": [5, 2, 1], "crystals": ["Ti₂AlN is indexed in P63/mmc, with a = 2.971 Å, c = 13.601 Å, as DFT relaxed it. It started from the Materials Project's entry mp-4978, which PET-MAD relaxed first.", "CuZn is indexed in Pm-3m, with a = 2.906 Å, as DFT relaxed it. It started from the Crystallography Open Database's entry 9008814, which PET-MAD relaxed first."], "structure_relaxed_by_PET_MAD": {"cell_angstrom": [[4.456, 2.573, 0.0], [-7.427, 12.864, 0.0], [0.0, 0.0, 30.599]], "elements": ["Al", "Al", "Al", "Al", "Al", "Al", "Al", "Al", "Al", "Al", "Ti", "Ti", "Ti", "Ti", "Ti", "Ti", "Ti", "Ti", "Ti", "Ti", "N", "N", "N", "N", "N", "N", "N", "N", "N", "N", "Ti", "Ti", "Ti", "Ti", "Ti", "Ti", "Ti", "Ti", "Ti", "Ti", "Al", "Al", "Al", "Al", "Al", "Al", "Al", "Al", "Al", "Al", "Ti", "Ti", "Ti", "Ti", "Ti", "Ti", "Ti", "Ti", "Ti", "Ti", "N", "N", "N", "N", "N", "N", "N", "N", "N", "N", "Ti", "Ti", "Ti", "Ti", "Ti", "Ti", "Ti", "Ti", "Ti", "Ti", "Zn", "Zn", "Zn", "Zn", "Zn", "Zn", "Cu", "Cu", "Cu", "Cu", "Cu", "Cu", "Zn", "Zn", "Zn", "Zn", "Zn", "Zn", "Cu", "Cu", "Cu", "Cu", "Cu", "Cu", "Zn", "Zn", "Zn", "Zn", "Zn", "Zn", "Cu", "Cu", "Cu", "Cu", "Cu", "Cu", "Zn", "Zn", "Zn", "Zn", "Zn", "Zn", "Cu", "Cu", "Cu", "Cu", "Cu", "Cu"], "positions_angstrom": [[-1.467, 11.086, 16.893], [-4.402, 11.27, 16.795], [-0.033, 8.624, 16.784], [-3.015, 8.469, 16.801], [1.51, 6.076, 16.773], [-1.408, 5.966, 16.812], [2.902, 3.443, 16.812], [0.008, 3.427, 16.855], [-2.847, 13.635, 16.819], [1.376, 0.886, 16.83], [-4.469, 9.434, 14.625], [-2.953, 12.003, 14.599], [-2.968, 6.851, 14.585], [-1.504, 9.43, 14.615], [-1.474, 4.289, 14.602], [0.003, 6.874, 14.597], [-0.02, 1.722, 14.611], [1.473, 4.292, 14.595], [-5.936, 12.023, 14.607], [2.971, 1.711, 14.633], [-5.938, 10.298, 13.437], [-4.452, 12.867, 13.442], [-4.462, 7.718, 13.442], [-2.979, 10.288, 13.44], [-2.969, 5.142, 13.422], [-1.49, 7.72, 13.428], [-1.492, 2.573, 13.43], [-0.001, 5.152, 13.424], [-0.006, 0.002, 13.447], [1.484, 2.569, 13.446], [-1.486, 11.147, 12.269], [-4.458, 11.148, 12.27], [-0.006, 8.579, 12.261], [-2.978, 8.578, 12.267], [1.485, 6.001, 12.259], [-1.486, 6.002, 12.258], [2.969, 3.423, 12.27], [0.0, 3.424, 12.263], [-2.973, 13.724, 12.272], [1.484, 0.859, 12.273], [-4.456, 9.434, 10.035], [-2.971, 12.007, 10.035], [-2.971, 6.861, 10.035], [-1.485, 9.434, 10.035], [-1.485, 4.288, 10.035], [0.0, 6.861, 10.035], [0.0, 1.715, 10.035], [1.486, 4.288, 10.035], [-5.942, 12.007, 10.035], [2.971, 1.715, 10.035], [-1.487, 11.151, 7.791], [-4.458, 11.151, 7.791], [-0.002, 8.578, 7.791], [-2.973, 8.578, 7.791], [1.484, 6.005, 7.791], [-1.487, 6.005, 7.791], [2.969, 3.432, 7.791], [-0.002, 3.432, 7.791], [-2.973, 13.724, 7.791], [1.484, 0.859, 7.791], [-1.488, 12.866, 6.629], [-4.459, 12.866, 6.629], [-0.002, 10.294, 6.629], [-2.973, 10.294, 6.629], [1.483, 7.721, 6.629], [-1.488, 7.721, 6.629], [2.969, 5.148, 6.629], [-0.002, 5.148, 6.629], [4.454, 2.575, 6.629], [1.483, 2.575, 6.629], [-4.458, 9.436, 5.5], [-2.973, 12.009, 5.5], [-2.973, 6.863, 5.5], [-1.487, 9.436, 5.5], [-1.487, 4.29, 5.5], [-0.002, 6.863, 5.5], [-0.002, 1.717, 5.5], [1.484, 4.29, 5.5], [-5.944, 12.009, 5.5], [2.969, 1.717, 5.5], [-2.267, 9.257, 19.112], [0.476, 7.477, 19.007], [-0.505, 12.681, 19.02], [-5.753, 15.293, 19.007], [-3.354, 14.368, 19.175], [-4.376, 19.547, 19.022], [0.102, 10.173, 18.852], [-1.971, 6.652, 19.094], [-2.938, 11.828, 18.861], [-3.673, 17.004, 19.024], [-5.434, 12.613, 18.926], [-6.338, 17.724, 18.865], [-1.338, 11.073, 20.939], [1.323, 9.963, 21.092], [-4.069, 12.501, 21.048], [-5.078, 17.662, 21.039], [-2.251, 16.242, 20.986], [-7.737, 18.77, 20.954], [-0.788, 8.486, 20.976], [-5.577, 20.275, 21.087], [-3.613, 9.959, 21.097], [-4.547, 15.144, 21.154], [-1.775, 13.666, 21.013], [-7.238, 16.225, 20.914], [-2.254, 9.142, 23.044], [0.469, 7.856, 23.044], [-0.521, 13.001, 23.044], [-5.968, 15.574, 23.044], [-3.245, 14.288, 23.044], [-4.235, 19.434, 23.044], [-0.026, 10.428, 23.044], [-1.759, 6.569, 23.044], [-2.749, 11.715, 23.044], [-3.74, 16.861, 23.044], [-5.473, 13.001, 23.044], [-6.463, 18.147, 23.044], [-1.388, 11.072, 25.099], [1.336, 9.785, 25.099], [-4.111, 12.358, 25.099], [-5.102, 17.504, 25.099], [-2.378, 16.218, 25.099], [-7.825, 18.79, 25.099], [-0.893, 8.499, 25.099], [-5.596, 20.077, 25.099], [-3.616, 9.785, 25.099], [-4.606, 14.931, 25.099], [-1.883, 13.645, 25.099], [-7.33, 16.218, 25.099]]}, "structure_relaxed_by_DFT": {"cell_angstrom": [[4.456, 2.573, 0.0], [-7.427, 12.864, 0.0], [0.0, 0.0, 30.599]], "elements": ["Al", "Al", "Al", "Al", "Al", "Al", "Al", "Al", "Al", "Al", "Ti", "Ti", "Ti", "Ti", "Ti", "Ti", "Ti", "Ti", "Ti", "Ti", "N", "N", "N", "N", "N", "N", "N", "N", "N", "N", "Ti", "Ti", "Ti", "Ti", "Ti", "Ti", "Ti", "Ti", "Ti", "Ti", "Al", "Al", "Al", "Al", "Al", "Al", "Al", "Al", "Al", "Al", "Ti", "Ti", "Ti", "Ti", "Ti", "Ti", "Ti", "Ti", "Ti", "Ti", "N", "N", "N", "N", "N", "N", "N", "N", "N", "N", "Ti", "Ti", "Ti", "Ti", "Ti", "Ti", "Ti", "Ti", "Ti", "Ti", "Zn", "Zn", "Zn", "Zn", "Zn", "Zn", "Cu", "Cu", "Cu", "Cu", "Cu", "Cu", "Zn", "Zn", "Zn", "Zn", "Zn", "Zn", "Cu", "Cu", "Cu", "Cu", "Cu", "Cu", "Zn", "Zn", "Zn", "Zn", "Zn", "Zn", "Cu", "Cu", "Cu", "Cu", "Cu", "Cu", "Zn", "Zn", "Zn", "Zn", "Zn", "Zn", "Cu", "Cu", "Cu", "Cu", "Cu", "Cu"], "positions_angstrom": [[-1.465, 11.083, 16.907], [-4.412, 11.264, 16.794], [-0.026, 8.633, 16.792], [-3.014, 8.455, 16.81], [1.508, 6.078, 16.774], [-1.406, 5.976, 16.818], [2.912, 3.406, 16.813], [0.023, 3.407, 16.879], [-2.853, 13.66, 16.822], [1.412, 0.894, 16.824], [-4.47, 9.438, 14.618], [-2.954, 12.003, 14.6], [-2.964, 6.85, 14.582], [-1.505, 9.435, 14.611], [-1.474, 4.286, 14.6], [0.003, 6.875, 14.592], [-0.017, 1.724, 14.611], [1.474, 4.294, 14.598], [-5.934, 12.025, 14.603], [2.98, 1.71, 14.616], [-5.938, 10.3, 13.436], [-4.448, 12.867, 13.436], [-4.461, 7.719, 13.444], [-2.978, 10.291, 13.437], [-2.965, 5.143, 13.424], [-1.487, 7.724, 13.43], [-1.49, 2.574, 13.431], [0.0, 5.153, 13.427], [-0.001, 0.005, 13.441], [1.486, 2.572, 13.446], [-1.484, 11.151, 12.266], [-4.455, 11.152, 12.267], [-0.002, 8.581, 12.26], [-2.974, 8.58, 12.264], [1.488, 6.006, 12.259], [-1.482, 6.006, 12.256], [2.972, 3.43, 12.267], [0.002, 3.431, 12.262], [-2.968, 13.727, 12.266], [1.488, 0.862, 12.268], [-4.456, 9.434, 10.035], [-2.971, 12.007, 10.035], [-2.971, 6.861, 10.035], [-1.485, 9.434, 10.035], [-1.485, 4.288, 10.035], [0.0, 6.861, 10.035], [0.0, 1.715, 10.035], [1.486, 4.288, 10.035], [-5.942, 12.007, 10.035], [2.971, 1.715, 10.035], [-1.487, 11.151, 7.791], [-4.458, 11.151, 7.791], [-0.002, 8.578, 7.791], [-2.973, 8.578, 7.791], [1.484, 6.005, 7.791], [-1.487, 6.005, 7.791], [2.969, 3.432, 7.791], [-0.002, 3.432, 7.791], [-2.973, 13.724, 7.791], [1.484, 0.859, 7.791], [-1.488, 12.866, 6.629], [-4.459, 12.866, 6.629], [-0.002, 10.294, 6.629], [-2.973, 10.294, 6.629], [1.483, 7.721, 6.629], [-1.488, 7.721, 6.629], [2.969, 5.148, 6.629], [-0.002, 5.148, 6.629], [4.454, 2.575, 6.629], [1.483, 2.575, 6.629], [-4.458, 9.436, 5.5], [-2.973, 12.009, 5.5], [-2.973, 6.863, 5.5], [-1.487, 9.436, 5.5], [-1.487, 4.29, 5.5], [-0.002, 6.863, 5.5], [-0.002, 1.717, 5.5], [1.484, 4.29, 5.5], [-5.944, 12.009, 5.5], [2.969, 1.717, 5.5], [-2.244, 9.266, 19.108], [0.485, 7.472, 18.988], [-0.517, 12.669, 19.007], [-5.756, 15.309, 19.013], [-3.371, 14.35, 19.192], [-4.396, 19.563, 18.983], [0.135, 10.166, 18.885], [-1.945, 6.686, 19.094], [-2.967, 11.832, 18.835], [-3.666, 17.002, 18.998], [-5.466, 12.592, 18.907], [-6.349, 17.732, 18.855], [-1.357, 11.046, 20.924], [1.345, 9.953, 21.095], [-4.088, 12.476, 21.028], [-5.087, 17.652, 21.022], [-2.259, 16.228, 20.962], [-7.742, 18.766, 20.944], [-0.764, 8.477, 20.953], [-5.579, 20.26, 21.073], [-3.638, 9.926, 21.078], [-4.558, 15.135, 21.148], [-1.785, 13.638, 21.0], [-7.255, 16.218, 20.888], [-2.252, 9.145, 23.018], [0.471, 7.859, 23.018], [-0.519, 13.004, 23.018], [-5.966, 15.577, 23.018], [-3.243, 14.291, 23.018], [-4.233, 19.437, 23.018], [-0.024, 10.432, 23.018], [-1.757, 6.572, 23.018], [-2.748, 11.718, 23.018], [-3.738, 16.864, 23.018], [-5.471, 13.004, 23.018], [-6.461, 18.15, 23.018], [-1.386, 11.075, 25.073], [1.337, 9.788, 25.073], [-4.109, 12.361, 25.073], [-5.1, 17.507, 25.073], [-2.376, 16.221, 25.073], [-7.823, 18.793, 25.073], [-0.891, 8.502, 25.074], [-5.595, 20.08, 25.074], [-3.614, 9.788, 25.074], [-4.604, 14.934, 25.074], [-1.881, 13.648, 25.074], [-7.328, 16.221, 25.074]]}, "run_times": ["search of a film's placings with PET-MAD (128 atoms): 70 s on 16 vCPUs (AMD EPYC).", "r²SCAN+rVV10 relaxation of a slab, 5 runs (48 to 128 atoms): 24 to 257 s each on 16 vCPUs (AMD EPYC, Intel Xeon)."]}